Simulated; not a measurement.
{"formula": "CsBi3Se5", "space_group": "Pnma", "property": "band gap", "method": {"name": "HSE06, without phonons or spin–orbit coupling, but for the values that name the coupling", "program": "dft", "known_error": "In our tests on 56 compounds of Tl, Pb or Bi, HSE06 without spin–orbit coupling missed the measured gap by 0.5 eV on average, and was usually too wide."}, "notes": ["HSE06's band edges were sought on its k-mesh, at points where the ground state's bands lie at or near their edges, and where its own levels pointed to a narrower gap. So a place that symmetry doesn't fix is usually taken from those bands, and is only rough.", "The change that spin–orbit coupling makes to the gap is from HSE06 made self-consistent with it.", "HSE06's band edges weren't searched for again with the coupling, so its gap with that may really be narrower.", "The gap with the coupling is the one to compare with measurement.", "In our tests on 16 gaps under 4 eV, HSE06 with the coupling was 0.2 eV narrower than measured on average, and it can be 1 eV narrower in an ionic crystal.", "Coordinates of k are in the reciprocal axes of the conventional cell."], "caution": "The crystal's structure or ground state is in some doubt; see the notes after the results.", "structure": {"cell": {"a": 22.584, "b": 4.148, "c": 12.421}, "sites": [["Cs", "4c", 0.2124, 0.25, 0.0108], ["Bi", "4c", 0.0252, 0.25, 0.1369], ["Bi", "4c", 0.1237, 0.25, 0.6968], ["Bi", "4c", 0.4254, 0.25, 0.9078], ["Se", "4c", 0.0623, 0.25, 0.9151], ["Se", "4c", 0.1558, 0.25, 0.4733], ["Se", "4c", 0.3004, 0.25, 0.2541], ["Se", "4c", 0.387, 0.25, 0.695], ["Se", "4c", 0.4805, 0.25, 0.1392]], "relaxed_in": "r²SCAN+rVV10", "starting_structure": "a measured one from the Crystallography Open Database"}, "values": {"band_gap_eV": 1.49, "gap_type": "indirect", "valence_top_at": "near k = (0, 0.17, 0.24)", "conduction_bottom_at": "zone-boundary point k = (0, 0, 0.5)", "least_direct_gap_eV": 1.62, "least_direct_gap_at": "zone-boundary point k = (0.5, 0, 0.5)", "band_gap_with_spin_orbit_eV": 0.89, "least_direct_gap_with_spin_orbit_eV": 0.99}, "ground_state": {"method": "r²SCAN+rVV10", "program": "dft", "energy_above_hull_meV_per_atom": 0, "band_gap_eV": 1.25, "band_gap_with_spin_orbit_eV": 0.7, "magnetic_order": "none"}, "notes_on_the_results": {"notes": ["At their nearest, the two edges' k-points lie 0.30 Å⁻¹ apart.", "The remaining notes are on the crystal's structure and ground state.", "The ground state's band edges weren't searched for again with spin–orbit coupling, so its gap with that may be too wide."]}, "run_times": {"this_property": ["HSE06 single point with band energies, 2 runs (36 atoms, 6 k-points): 85 s (bands at 8 k-points) and 2.6 min (bands at 3 k-points) on 32 vCPUs.", "HSE06+SOC single point with band energies (36 atoms, 6 k-points, bands at 3 k-points): 12 min on 32 vCPUs (Intel Xeon).", "Together these used 8.8 vCPU-hours."]}}